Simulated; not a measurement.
{"formula": "Pd8Te2Se", "space_group": "C2/m", "property": "plasma frequency and Fermi velocity", "method": {"name": "r²SCAN", "program": "The DFT code and BoltzTraP2 26.3.1", "known_error": "In our tests on 28 metals, its plasma frequencies missed the measured ones by 13% in the median and were mostly too high, most of all in the magnets Fe and FeSn, at 1.7 and 2.6 times the measured."}, "notes": ["BoltzTraP2 interpolated the bands from 2248 irreducible k-points. The sums over the Fermi surface are at 300 K, without spin–orbit coupling. The plasma frequency is Drude's, unscreened. All electrons are taken to have one mean free path λ, which isn't calculated. Correlations that make electrons heavier are left out."], "values": {"plasma_frequency_eV": 3.37, "rms_fermi_velocity_1e5_m_per_s": 4.09, "resistivity_times_mean_free_path_1e-16_ohm_m2": 19.0, "lowest_plasma_frequency_eV": 2.59, "highest_plasma_frequency_eV": 3.94, "resistivity_times_mean_free_path_along_best_axis_1e-16_ohm_m2": 15.2, "resistivity_times_mean_free_path_along_worst_axis_1e-16_ohm_m2": 29.9}, "structure": {"cell": {"a": 14.081, "b": 4.349, "c": 7.008, "beta": 119.01}, "sites": [["Pd", "4i", 0.0732, 0, 0.4161], ["Pd", "4i", 0.1769, 0, 0.9038], ["Pd", "4i", 0.3071, 0, 0.6826], ["Pd", "4i", 0.4572, 0, 0.1456], ["Te", "4i", 0.3284, 0, 0.3321], ["Se", "2a", 0, 0, 0]], "relaxed_in": "r²SCAN", "starting_structure": "a calculated one from the Alexandria database"}, "ground_state": {"method": "r²SCAN", "program": "dft", "energy_above_hull_meV_per_atom": 48, "magnetic_order": "none"}, "notes_on_the_results": {"notes": ["The plasma frequency is 3.94 eV along b, 3.45 at 7° from c and 2.59 at 7° from the normal to the bc plane, with a root mean square of 3.37. On their own k-mesh, these sums have 0.44 states per eV and atom at the Fermi level.", "The resistivity times λ is 15.2 × 10⁻¹⁶ Ω m² along b, 17.2 at 4° from c and 29.9 at 4° from the normal to the bc plane, with a harmonic mean of 19.0."]}, "run_times": {"this_property": ["r²SCAN single point with band energies, 9 runs (11 atoms, 240 k-points): from 18 s (bands at 112 k-points) to 34 s (bands at 320 k-points) on 16 vCPUs (AMD EPYC), summing to 3.8 min.", "BoltzTraP2, band interpolation and Boltzmann transport, 4 runs (11 atoms, 6 bands): from 3 s (112 irreducible k-points) to 20 s (2,248 irreducible k-points) on 4 vCPUs (Intel Xeon), summing to 32 s.", "Together these used 63 vCPU-minutes."]}}